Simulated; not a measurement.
{"title": "On bare bixbyite Y₂O₃(111), Zn(CH₃)₂ converts the oxide: one Y atom leaves with CH₃ ligands, and the rest of the reagent stays", "sort": "conversion", "process": "A model of a step in thermal atomic layer etching. Materials and reagents are varied systematically, so this pair needn't be a known or workable etch.", "surface": "bare bixbyite Y₂O₃(111). The reacting atom is one of the top Y atoms, chosen for its low coordination. It starts with 5 O as neighbours.", "notation": "Each energy is that of its equation's right side less the left, so it's negative where energy is released. What isn't in square brackets is a gas.", "series": [{"series": "On oxides, Zn(CH₃)₂ converts the oxide: a metal atom leaves with CH₃ ligands, and the rest of the reagent stays", "what_changes": "the surface", "here": "bare bixbyite Y₂O₃(111)"}, {"series": "On the (111) face of a bixbyite oxide, Zn(CH₃)₂ converts the oxide: a metal atom leaves with CH₃ ligands, and the rest of the reagent stays", "what_changes": "the compound", "here": "Y₂O₃"}, {"series": "On bare bixbyite Y₂O₃(111), a reagent converts the oxide: one Y atom leaves with CH₃ ligands, and the rest of the reagent stays", "what_changes": "the reagent", "here": "Zn(CH₃)₂"}], "method": {"slab": "The slab was cut from the bulk crystal, with 3 trilayers, of which the lowest is held. Its back is bare and relaxed. For this record DFT relaxed all but the 40 held atoms of the slab's 120 (Y₄₈O₇₂), in a periodic cell of 14.97 by 14.97 Å at 120° (1.94 nm²) that is 27.5 Å high.", "dft": "Plane-wave PAW DFT in our DFT code, with a cutoff of 570 eV (around which the plane waves fade out), the Γ point alone, Gaussian smearing of 0.02 eV and a dipole correction. Each gas is one molecule in a box, at the same cutoff. Structures were converged on r²SCAN+rVV10's own forces, to 0.03 eV/Å unless a doubt says otherwise, by our optimiser, in which a learned potential only chooses the next point. Each energy is then a single point with a search for lower electronic states, magnetic ones included. The values in HSE06-D3(BJ), rev-vdW-DF2, RPBE and ωB97M-V are such single points on r²SCAN+rVV10's structures, and not those methods' own minima or saddles. RPBE has no dispersion term, so can put a state that dispersion binds, as it does a large adsorbed molecule, far too high.", "search": "Each changed surface was searched with the potential PET-MAD-S 1.6, learned from r²SCAN without spin, with D3(BJ) added, in 480 relaxations from random starts, short hot dynamics, ligands placed anew and hops of anions. Only forms in which every ligand is whole and bonded to some metal atom or the new centre, and no other metal atom has moved by over 1.6 Å, were counted. Those counts include a deeper search, from new starts and with more moves of anions, for the surface with 2 Zn in place of its Y atom, and 1 CH₃ adsorbed. Molecules' shapes and spins were searched with the learned potential OrbMol-v2. DFT relaxed the lowest one or few of each, and its own lowest is given. A lower form may exist."}, "known_errors": ["This sort of step hasn't been checked against measurements on surfaces.", "A search with twice the effort and another seed led DFT to a form of one of the changed surfaces over 0.1 eV lower in 11 of 46 repeated cases (by up to 1.33 eV). Those repeats were made without any deeper search. On halides, slabs with 1.5 to 2.1 times the atoms changed 12 cases' energies by 0.076 eV on average (2.1% of their mean size), and by at most 0.22. VASP, on the same structures and where it found the same total moments, changed 26 cases' energies by 0.035 eV on average (1.3% of their mean size), and by at most 0.18. A finer k-mesh changed 24 cases' energies by 0.007 eV on average (0.2% of their mean size), and by at most 0.08.", "With two or more ligands on the atom, one search alone can miss a far lower form. ", "Molecules and crystals passed our check of the changes between like cases, against measured or tabulated enthalpies, which include the vibrations that these energies lack. r²SCAN+rVV10's mean errors, with their shares of the enthalpies' mean size, were 0.17 eV (5%) for 19 sublimations of halides, 0.10 eV (9%) for 13 gaseous dimers and adducts, 0.31 eV (33%) for 9 gas reactions that each exchange two to four F for Cl (half of it from InF₃ alone) and 0.33 eV (35%) for 4 reactions that form gaseous acetylacetonates. In the first two groups its values mostly lie above the enthalpies. On r²SCAN+rVV10's structures the four shares were 4, 8, 50 and 52% in HSE06-D3(BJ); 11, 10, 39 and 46% in rev-vdW-DF2; 43, 42, 41 and 53% in RPBE; 4, 5, 35 and 24% in ωB97M-V.", "Energies are electronic ones, extrapolated to no smearing, with no zero-point, thermal or entropy terms and no spin–orbit coupling. They hold for this slab and coverage, and the slab's size wasn't varied for this case.", "These are differences between minima. No barrier was calculated, nor any decomposition of the ligands, and each gas is the one written molecule, though some would condense or form larger ones.", "A conversion counts from the free reagent and the bare surface, so it includes the binding of all that stays. The merely adsorbed reagent may lie far lower, so a negative value doesn't show that the oxide is etched."], "values": [{"quantity": "energy of the conversion", "definition": "[the starting surface] + 2 Zn(CH₃)₂ → [the surface with 2 Zn in place of its Y atom, and 1 CH₃ adsorbed] + Y(CH₃)₃", "eV": {"r²SCAN+rVV10": 4.68, "HSE06-D3(BJ)": 4.73, "rev-vdW-DF2": 5.03, "RPBE": 5.22, "ωB97M-V": 4.89}, "agreement": "The 4 methods with dispersion agree on the sign, and span 0.35 eV, or 7% of r²SCAN+rVV10's value. RPBE, without dispersion, has the same sign as r²SCAN+rVV10."}], "states": {"about": "All of these are r²SCAN+rVV10's, unless a key names another method. An atom's number is its place in the cell, and a bonded neighbour is any atom within about 1.3 times the sum of the covalent radii. A slab's gap and edges are those of the whole thin slab at its k-points, surface states and underside included, so they aren't the material's own. Where a molecule has no bound empty level, its LUMO is a state of its box. The dipole is the whole cell's, and is positive where its positive end is on top. Numbers differ from state to state. Positions are those of the reacting atom, its ligands and their bonded neighbours, or of the atoms around a vacancy, with the vacuum along +z.", "each": [{"state": "the starting surface", "formula": "Y₄₈O₇₂", "bonded_neighbours_Å": {"Y106": "O115 2.18, O80 2.20, O111 2.24, O109 2.24, O88 2.40"}, "bonds_that_tie_it_to_the_surface_Å": {"Y106": [2.18, 2.2, 2.24, 2.24, 2.4]}, "bader_charges_e": {"Y106": 2.19}, "gap_eV": {"r²SCAN+rVV10": 3.51, "HSE06-D3(BJ)": 4.38}, "band_edges_from_the_vacuum_eV": {"r²SCAN+rVV10": {"highest_filled": -5.7, "lowest_empty": -2.19}, "HSE06-D3(BJ)": {"highest_filled": -6.37, "lowest_empty": -1.99}}, "dipole_e_Å": 0.0, "positions_Å": "O80 9.28 3.36 11.06; O88 9.46 0.75 12.39; Y106 9.36 3.00 13.22; O109 7.29 2.23 13.59; O111 9.39 5.20 13.59; O115 11.37 2.33 13.72"}, {"state": "Zn(CH₃)₂", "formula": "ZnC₂H₆", "bonded_neighbours_Å": {"Zn1": "C2 1.91, C6 1.91"}, "bader_charges_e": {"Zn1": 0.8, "C6": -0.37}}, {"state": "the surface with 2 Zn in place of its Y atom, and 1 CH₃ adsorbed", "formula": "Y₄₇Zn₂CH₃O₇₂", "other_starts_relaxed_by_dft_lie_higher_by_eV": [0.0, 0.01, 0.17, 0.38], "bonded_neighbours_Å": {"Zn120": "O80 1.99, O108 1.99, O114 2.03, O88 2.15", "Zn121": "C122 1.95, O110 1.98, O114 2.01"}, "bonds_that_tie_it_to_the_surface_Å": {"Zn120": [1.99, 1.99, 2.03, 2.15], "Zn121": [1.98, 2.01]}, "ligands'_bonds_to_metal_atoms_Å": ["CH₃: C122–Zn121 1.95"], "bader_charges_e": {"Zn120": 1.26, "Zn121": 1.01, "C122": -0.34, "sum over the ligands": -0.42}, "gap_eV": {"r²SCAN+rVV10": 2.99, "HSE06-D3(BJ)": 3.81}, "band_edges_from_the_vacuum_eV": {"r²SCAN+rVV10": {"highest_filled": -5.45, "lowest_empty": -2.46}, "HSE06-D3(BJ)": {"highest_filled": -6.08, "lowest_empty": -2.27}}, "dipole_e_Å": -0.29, "positions_Å": "O80 9.27 3.34 11.03; O88 9.49 0.62 12.30; O108 7.38 2.25 13.42; O110 9.57 5.27 13.79; O114 11.14 2.53 13.63; Zn120 9.25 2.66 12.90; Zn121 10.65 4.02 14.89; C122 11.05 4.07 16.79; H123 10.35 3.45 17.36; H124 12.06 3.68 16.98; H125 11.00 5.08 17.20"}, {"state": "Y(CH₃)₃", "formula": "YC₃H₉", "bonded_neighbours_Å": {"Y1": "C6 2.33, C10 2.33, C2 2.33"}, "bader_charges_e": {"Y1": 1.97, "C2": -0.55, "C6": -0.55, "C10": -0.55}, "homo_lumo_gap_eV": {"r²SCAN+rVV10": 3.41, "HSE06-D3(BJ)": 3.9}, "positions_Å": "Y1 9.30 8.44 9.01; C2 7.37 7.20 9.49; H3 7.43 6.64 10.43; H4 6.53 7.90 9.60; H5 7.08 6.49 8.71; C6 9.71 9.83 10.83; H7 9.95 9.31 11.77; H8 10.51 10.57 10.66; H9 8.80 10.41 11.03; C10 8.83 9.79 7.17; H11 9.60 10.55 6.96; H12 8.64 9.25 6.24; H13 7.91 10.35 7.39"}]}, "run_times": ["r²SCAN+rVV10 relaxation in our DFT code, with the learned potential PET-MAD choosing the steps, 6 runs (120 to 125 atoms): 65 to 315 s each on 16 vCPUs (AMD EPYC, Intel Xeon).", "r²SCAN+rVV10 single point in our DFT code, with a search for lower electronic states, 6 runs (120 to 125 atoms): 194 to 353 s each on 16 vCPUs (AMD EPYC, Intel Xeon).", "search for low forms with the learned potential PET-MAD and D3(BJ), 4 runs (122 to 125 atoms): 1,667 to 3,212 s each on 16 vCPUs (AMD EPYC).", "search for low forms with the learned potential PET-MAD and D3(BJ) (120 atoms): 2,345 s on 32 vCPUs (AMD EPYC).", "rev-vdW-DF2 single point in our DFT code, with a search for lower electronic states, 2 runs (120 to 125 atoms): 71 to 75 s each on 16 vCPUs (AMD EPYC).", "RPBE single point in our DFT code, with a search for lower electronic states, 2 runs (120 to 125 atoms): 60 to 77 s each on 16 vCPUs (AMD EPYC).", "HSE06-D3(BJ) single point in our DFT code, with a search for lower electronic states (120 atoms): 18 s on one H200.", "ωB97M-V single point in our DFT code, with a search for lower electronic states (120 atoms): 44 s on one H200.", "search for a molecule's low forms with the learned potential OrbMol-v2, 2 runs (9 to 13 atoms): 13 to 22 s each on 8 vCPUs (Intel Xeon).", "r²SCAN+rVV10 relaxation of a molecule in our DFT code, with the learned potential OrbMol-v2 choosing the steps, 2 runs (9 to 13 atoms): 20 to 32 s each on 16 vCPUs (AMD EPYC).", "r²SCAN+rVV10 single point of a molecule in our DFT code, with a search for lower electronic states, 2 runs (9 to 13 atoms): 43 to 58 s each on 8 vCPUs (AMD EPYC).", "rev-vdW-DF2 single point of a molecule in our DFT code, with a search for lower electronic states, 2 runs (9 to 13 atoms): 28 to 47 s each on 8 vCPUs (AMD EPYC).", "RPBE single point of a molecule in our DFT code, with a search for lower electronic states, 2 runs (9 to 13 atoms): 15 to 24 s each on 8 vCPUs (AMD EPYC, Intel Xeon).", "HSE06-D3(BJ) single point of a molecule in our DFT code, with a search for lower electronic states (9 atoms): 36 s on 8 vCPUs (AMD EPYC).", "a run of our DFT code that needed more memory (9 atoms): 50 s on 8 vCPUs (AMD EPYC).", "ωB97M-V single point of a molecule in our DFT code, with a search for lower electronic states, 2 runs (9 to 13 atoms): 17 to 18 s each on one H200.", "HSE06-D3(BJ) single point in our DFT code, with a search for lower electronic states (125 atoms): 25 s on one H100.", "ωB97M-V single point in our DFT code, with a search for lower electronic states (125 atoms): 60 s on one H100.", "HSE06-D3(BJ) single point of a molecule in our DFT code, with a search for lower electronic states (13 atoms): 9 s on one H200."]}